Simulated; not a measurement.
{"formula": "Ba2ZnUO6", "space_group": "Fm-3m", "property": "spin–orbit splittings at the band edges", "method": {"name": "r²SCAN with spin–orbit coupling", "program": "dft", "known_error": "In our tests on 11 semiconductors with no atom heavier than tellurium, r²SCAN's split-off energies were typically 5% under the measured ones (in Carrier and Wei, arXiv:cond-mat/0403409), while its gaps are usually too narrow, and its spin splittings have had only one test against measurement (Sakano et al., arXiv:1205.3005)."}, "notes": ["The bands, and so the gap, were made self-consistent with spin–orbit coupling, with no atom moved.", "The crystal has an inversion, which with time reversal keeps every level twofold, so no band's spins are split.", "The remaining notes are on the crystal's structure and ground state.", "Where empty 5f levels set the gap, that in r²SCAN can be far narrower than a hybrid functional's, and we haven't tested it against measurement.", "With spin–orbit coupling a gap in r²SCAN is usually too narrow, so it needn't be nearer the real one than the gap without."], "values": {"r²SCAN_gap_without_the_coupling_eV": 1.95, "r²SCAN_gap_with_the_coupling_eV": 1.63, "valence_top_at": "L", "conduction_bottom_at": "X", "valence_spin_splitting_meV": 0, "valence_spin_splitting_coefficient_α_eV_Å": 0, "conduction_spin_splitting_meV": 0, "conduction_spin_splitting_coefficient_α_eV_Å": 0}, "structure": {"cell": {"a": 8.398}, "sites": [["Ba", "8c", 0.25, 0.25, 0.25], ["Zn", "4a", 0, 0, 0], ["U", "4b", 0.5, 0.5, 0.5], ["O", "24e", 0.2523, 0, 0]], "relaxed_in": "r²SCAN", "starting_structure": "a calculated one from the Materials Project"}, "ground_state": {"method": "r²SCAN", "program": "dft", "energy_above_hull_meV_per_atom": 5, "magnetic_order": "none"}, "notes_on_the_results": {"notes": ["Without the coupling, neither edge is a threefold level that lies clear of the other bands, so no split-off energy is given."]}, "run_times": {"this_property": ["r²SCAN+SOC single point with band energies (10 atoms, 4×4×4 k-mesh, with a search for the band edges over many further k-points): 22 s on 16 vCPUs (AMD EPYC)."]}}